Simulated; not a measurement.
{"formula": "AgAuZn3", "space_group": "Cmcm", "property": "electric field gradients and quadrupole couplings", "method": {"name": "r²SCAN", "program": "dft", "known_error": "These runs use's own PAW data, which differ from the ground state's."}, "notes": ["The gradients are for atoms at rest. Vzz is the tensor's principal value of largest size. A coupling is the size of eQVzz/h, for the isotope's tabulated quadrupole moment Q (Stone, IAEA, INDC(NDS)-0833, 2021). A site's number counts its element's sites in the structure's order.", "Spin–orbit coupling is left out, which can move the gradients at and beside Au. In our tests it moved some heavy elements' by next to nothing, and Bi's in Bi₂Se₃ by over half."], "caution": "Some of these results are doubtful; see the notes after them.", "values": {"sites": {"Ag": {"Vzz_1e21_V_per_m2": 3.45, "asymmetry": 0.76}, "Au": {"Vzz_1e21_V_per_m2": -16.8, "asymmetry": 0.57, "Vzz_axis": "along b", "isotope": "197Au", "quadrupole_coupling_size_MHz": 222, "highest_NQR_line_MHz": 117}, "Zn1": {"Vzz_1e21_V_per_m2": 4.63, "asymmetry": 0.72, "isotope": "67Zn", "quadrupole_coupling_size_MHz": 13.7, "highest_NQR_line_MHz": 3.79}, "Zn2": {"Vzz_1e21_V_per_m2": -5.96, "asymmetry": 0.27, "isotope": "67Zn", "quadrupole_coupling_size_MHz": 17.6, "highest_NQR_line_MHz": 5.2}}}, "structure": {"cell": {"a": 5.155, "b": 12.988, "c": 4.863}, "sites": [["Ag", "4c", 0, 0.4409, 0.25], ["Au", "4c", 0, 0.8208, 0.25], ["Zn", "4a", 0, 0, 0], ["Zn", "8g", 0.2459, 0.6512, 0.25]], "relaxed_in": "r²SCAN", "starting_structure": "a calculated one from the Alexandria database"}, "ground_state": {"method": "r²SCAN", "program": "dft", "energy_above_hull_meV_per_atom": 65, "magnetic_order": "none"}, "notes_on_the_results": {"notes": ["By Löwdin's projections in the DFT code, Au's d orbitals hold 9.78 electrons, and dxy + dx²−y² − (dxz + dyz)/2 − dz² is +0.04, with z along the axis of Vzz. These counts move charge from anions to cations, so they compare only between sites with like neighbours, and to about 0.03 electron. A positive imbalance makes Vzz more positive, but uneven p orbitals, which aren't counted, often outweigh it.", "The gradient at Au is less sure than the known error says. Those of linear gold(I) were 11 to 38% too small, and those of square-planar gold(III) up to 1.9 mm/s off, most of all where the measured one is near zero.", "At Ag, Zn1 and Zn2, a coarser mesh of k-points may change the gradient by up to a quarter, or by 0.04 × 10²¹ V/m² where it is small."]}, "run_times": {"this_property": ["r²SCAN single point with electric field gradients (10 atoms, 2,496 k-points): 1.7 min on 4 vCPUs (Intel Xeon).", "r²SCAN single point with electric field gradients on a coarser k-mesh as a check (10 atoms, 1,200 k-points): 39 s on 4 vCPUs (Intel Xeon).", "r²SCAN single point (10 atoms, 576 k-points): 73 s on 4 vCPUs (Intel Xeon).", "Together these used 14 vCPU-minutes."]}}